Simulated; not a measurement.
{"formula": "Ca2MgZn4Si3", "space_group": "P-4m2", "property": "Bader charges", "method": {"name": "r²SCAN, with Bader's analysis of the density", "program": "our DFT code", "known_error": "In our tests on over 100 crystals, our DFT code's and VASP's mean charges of an element differed by 0.01 e in the median, and by about 0.3 e at most, in perchlorates, where our DFT code's match a calculation with all the electrons."}, "notes": ["Sites are numbered by element in the order of the structure's list, and are given only where an element's atoms differ by 0.05 e or more.", "A Bader charge is not an oxidation state: in a salt it's usually smaller, and in an alloy it also counts how the atoms share the space.", "Our own script averages the atoms' charges, and gives any maximum of the density on a bond between two like atoms of a non-metal or metalloid to those atoms.", "Electrons between the atoms, as in an electride, count as an atom's unless the density has a maximum there."], "structure": {"cell": {"a": 4.119, "c": 10.863}, "sites": [["Ca", "2g", 0, 0.5, 0.2635], ["Mg", "1a", 0, 0, 0], ["Zn", "1c", 0.5, 0.5, 0.5], ["Zn", "1d", 0, 0, 0.5], ["Zn", "2g", 0, 0.5, 0.8545], ["Si", "1b", 0.5, 0.5, 0], ["Si", "2g", 0, 0.5, 0.6342]], "relaxed_in": "r²SCAN", "starting_structure": "a calculated one from the Alexandria database"}, "values": {"mean_charges_e": {"Ca": 1.39, "Mg": 1.5, "Zn": -0.36, "Si": -0.95}, "charges_of_unlike_sites_e": {"Zn1": 0.09, "Zn2": 0.07, "Zn3": -0.79, "Si1": -1.07, "Si2": -0.89}, "mean_basin_volumes_Å3": {"Ca": 14.0, "Mg": 6.6, "Zn": 19.1, "Si": 24.4}}, "ground_state": {"method": "r²SCAN", "program": "our DFT code", "energy_above_hull_meV_per_atom": 43, "magnetic_order": "none"}, "run_times": {"this_property": ["Our DFT code, r²SCAN single point with Bader charges (10 atoms, 486 k-points): 35 s on 4 vCPUs (AMD EPYC)."]}}